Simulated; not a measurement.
{"formula": "Sr2AgGa4Ge3", "space_group": "P-4m2", "property": "Bader charges", "method": {"name": "r²SCAN, with Bader's analysis of the density", "program": "our DFT code", "known_error": "In our tests on over 100 crystals, our DFT code's and VASP's mean charges of an element differed by 0.01 e in the median, and by about 0.3 e at most, in perchlorates, where our DFT code's match a calculation with all the electrons."}, "notes": ["Sites are numbered by element in the order of the structure's list, and are given only where an element's atoms differ by 0.05 e or more.", "A Bader charge is not an oxidation state: in a salt it's usually smaller, and in an alloy it also counts how the atoms share the space.", "Our own script averages the atoms' charges, and gives any maximum of the density on a bond between two like atoms of a non-metal or metalloid to those atoms.", "Electrons between the atoms, as in an electride, count as an atom's unless the density has a maximum there."], "structure": {"cell": {"a": 4.593, "c": 10.291}, "sites": [["Sr", "2g", 0, 0.5, 0.2482], ["Ag", "1a", 0, 0, 0], ["Ga", "1c", 0.5, 0.5, 0.5], ["Ga", "1d", 0, 0, 0.5], ["Ga", "2g", 0, 0.5, 0.8712], ["Ge", "1b", 0.5, 0.5, 0], ["Ge", "2g", 0, 0.5, 0.6239]], "relaxed_in": "r²SCAN", "starting_structure": "a calculated one from the Alexandria database"}, "values": {"mean_charges_e": {"Sr": 1.41, "Ag": -0.61, "Ga": -0.03, "Ge": -0.69}, "charges_of_unlike_sites_e": {"Ga1": -0.01, "Ga2": 0.01, "Ga3": -0.06, "Ge1": -0.54, "Ge2": -0.77}, "mean_basin_volumes_Å3": {"Sr": 19.7, "Ag": 23.8, "Ga": 19.8, "Ge": 24.9}}, "ground_state": {"method": "r²SCAN", "program": "our DFT code", "energy_above_hull_meV_per_atom": 71, "magnetic_order": "none"}, "run_times": {"this_property": ["Our DFT code, r²SCAN single point with Bader charges (10 atoms, 432 k-points): 28 s on 4 vCPUs (AMD EPYC)."]}}